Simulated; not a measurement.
{"material": "amorphous Zn₆₅Mg₂₁Ga₇W₇ oxide", "nominal_atomic_percent": {"Ga": 3.22, "Mg": 9.66, "O": 54.02, "W": 3.22, "Zn": 29.89}, "how_its_cells_were_made": "The learned potential PET-MAD-S 1.6 cooled 6 melts of about 100 atoms (starting temperature 2300 to 2800 K) at 52 to 61 K/ps, with its pressure corrected to DFT's, to 45% of their starting temperature, and then to 300 K in a few ps. VASP, in r²SCAN+rVV10 without spin, then relaxed each glass's atoms and volume at 0 K. Springs kept the hot anions from pairing. So fast a quench leaves more disorder than a real glass has, and the composition may really crystallise or unmix.", "cell": "Number 2 of 6. One cell's values scatter about the glass's.", "atoms_in_the_cell": {"Ga": 2, "Mg": 9, "O": 54, "W": 4, "Zn": 30}, "structure": {"method": "A learned potential's quench, last relaxed in r²SCAN+rVV10 by our DFT code.", "cubic_cell_side_angstrom": 10.69, "positions_angstrom": {"Ga": [[4.05, 0.65, 4.85], [7.33, 1.1, 8.36]], "Mg": [[6.82, 9.0, 2.47], [3.56, 2.62, 2.25], [8.73, 3.7, 3.85], [4.07, 9.15, 0.03], [10.06, 5.9, 9.37], [5.48, 3.55, 4.18], [9.89, 8.43, 1.15], [9.23, 9.32, 4.21], [0.31, 2.43, 2.32]], "O": [[8.62, 8.19, 2.62], [8.44, 9.57, 10.53], [8.99, 4.26, 9.64], [6.98, 8.14, 8.48], [8.08, 7.16, 5.24], [5.74, 1.14, 9.14], [7.82, 10.43, 7.25], [8.6, 1.35, 9.73], [9.09, 7.2, 10.4], [9.17, 4.72, 5.58], [0.83, 9.3, 4.11], [3.98, 9.29, 8.75], [6.59, 6.2, 10.4], [6.07, 8.77, 0.48], [6.75, 5.28, 7.41], [5.15, 0.35, 6.26], [7.29, 0.23, 1.73], [2.15, 7.83, 7.19], [10.27, 10.49, 1.42], [4.79, 1.75, 3.57], [3.92, 6.02, 8.29], [9.7, 0.26, 5.28], [8.68, 5.06, 2.43], [1.94, 1.38, 2.18], [1.93, 9.17, 10.67], [3.27, 1.96, 8.36], [0.23, 2.45, 7.17], [0.73, 1.94, 10.09], [0.17, 6.37, 4.41], [3.12, 6.81, 3.98], [5.33, 3.86, 9.39], [1.28, 5.63, 9.66], [0.68, 7.27, 1.74], [7.18, 10.0, 4.25], [10.25, 6.17, 7.47], [0.84, 10.28, 7.66], [3.24, 3.29, 0.29], [3.68, 9.85, 3.82], [5.33, 8.0, 6.03], [2.42, 1.35, 5.41], [5.63, 2.44, 1.01], [6.68, 5.04, 4.51], [7.97, 2.49, 7.34], [4.48, 3.78, 5.87], [3.78, 6.97, 0.64], [10.57, 2.89, 4.14], [3.98, 4.37, 3.07], [1.96, 4.62, 6.28], [9.09, 2.19, 1.59], [3.78, 0.62, 0.13], [5.78, 7.39, 2.98], [7.34, 2.47, 4.45], [0.39, 4.15, 1.39], [10.04, 8.41, 6.08]], "W": [[4.61, 2.23, 10.31], [8.76, 0.55, 0.73], [9.7, 6.58, 5.8], [7.33, 7.9, 10.15]], "Zn": [[9.7, 10.08, 7.14], [10.52, 5.7, 2.42], [9.1, 4.03, 0.84], [1.53, 7.63, 3.45], [8.14, 1.24, 5.68], [0.51, 1.37, 5.32], [1.4, 1.36, 8.35], [7.49, 6.43, 3.2], [0.26, 3.89, 5.82], [1.95, 10.54, 3.25], [7.16, 4.69, 9.2], [1.42, 3.79, 10.47], [4.3, 0.3, 7.97], [1.71, 0.47, 0.37], [9.67, 2.74, 8.6], [6.57, 0.99, 3.4], [6.34, 6.41, 5.85], [4.9, 4.53, 7.54], [1.95, 9.07, 8.74], [7.41, 3.96, 6.17], [1.97, 5.93, 7.78], [1.89, 7.04, 0.26], [4.62, 5.78, 10.08], [1.29, 9.03, 5.98], [4.49, 8.18, 4.28], [3.17, 5.03, 4.79], [2.94, 2.85, 6.63], [6.47, 9.58, 6.04], [4.31, 6.18, 2.38], [4.17, 7.81, 7.54]]}}, "density": {"method": "The volume that VASP's r²SCAN+rVV10 gave after the learned potential's quench.", "known_error": "It was 4% from the measured density (root mean square) in 45 oxide glasses and dense films.", "g_per_cm3": 5.33}, "thermal_conductivity": {"method": "Calculated by the harmonic theory of Allen and Feldman, in r²SCAN+rVV10 without spin, by our plane-wave PAW DFT code. That relaxed the cell's atoms again at its volume, to 0.003 eV/Å, and found its force constants by perturbation theory, at 500 eV and Γ. They were interpolated to 4×4×4 wavevectors, with the long-ranged forces of the Born charges. A mode's diffusivity sums its couplings to the others by the heat flux, and we gave that sum's delta function a Gaussian's standard deviation of 1 meV, which is four spacings of the lower half of the modes. The modes have Bose–Einstein statistics, and the structure is frozen at every temperature. Anharmonicity, the long free paths of sound waves, any electrons' heat and a film's interfaces are left out.", "known_error": "It usually reads low, and it failed its check on films. For about 55 bulk oxide glasses at room temperature, it gave a median 0.8 of the measured value, and 0.65 to 1.1 for eight in ten. About a quarter of those were measured as diffusivities, which we multiplied by our own heat capacities. For 19 oxide and nitride films the median was 0.8 too, but that range was 0.5 to 1.6, and it predicted the changes between one laboratory's films no better than assuming none. In–Zn and In–Ga–Zn oxides read 0.45 to 0.75, and no oxide of Hf or Zr could be checked. Other temperatures are nearly unchecked, and the cold values can be much lower still, as Si₃N₄'s was at 100 K.", "at_300_k_w_per_m_k": 0.732, "along_x_y_and_z_at_300_k_w_per_m_k": [0.72, 0.806, 0.669], "by_temperature_w_per_m_k": {"100 K": 0.423, "150 K": 0.55, "200 K": 0.635, "250 K": 0.692, "300 K": 0.732, "400 K": 0.779, "500 K": 0.805, "600 K": 0.82}}, "dielectric_response": {"method": "Perturbation theory in r²SCAN+rVV10 by our DFT code, on a shifted 2×2×2 mesh, with the ions' part from the harmonic modes at Γ. One soft mode can dominate that part in a cell.", "known_error": "These weren't themselves checked against measurements. In 356 oxide cells both constants were a median 2% above those of a method in VASP, whose static constant erred by about 25% against measured oxides. That one was 1.6 to 1.8 times too high for five of nine films with much La or Zr, and only 0.4 to 0.6 of the four highest measured constants, those of Nb₂O₅, SrTa₂O₆, LaLuO₃ and a bismuth borate.", "electronic_dielectric_constant": 3.88, "static_dielectric_constant": 14.5, "mean_born_charges_e": {"Ga": 2.83, "Mg": 2.08, "O": -2.02, "W": 5.64, "Zn": 2.08}}, "run_times": ["r²SCAN+rVV10 relaxation, perturbation theory with a field and Allen–Feldman sums in our DFT code (99 atoms): 531 s on 16 vCPUs (AMD EPYC)."]}